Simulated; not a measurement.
{"formula": "PbGaF5", "space_group": "I4/m", "property": "elastic stiffness", "method": {"name": "r²SCAN, from the stresses under small strains with the atoms relaxed, at 0 K", "program": "dft", "known_error": "In our tests of r²SCAN on semiconductors and insulators without moments, the bulk modulus was typically 6% from the measured one (167 crystals), and the shear modulus 4%, mostly too high (57)."}, "notes": ["The values leave out spin–orbit coupling.", "The remaining notes are on the crystal's structure and ground state.", "Without spin–orbit coupling, the gap in r²SCAN of a halide of Tl or Pb is typically about 10% too narrow.", "With spin–orbit coupling a gap in r²SCAN is usually too narrow, so it needn't be nearer the real one than the gap without."], "caution": "Some of these results are doubtful; see the notes after them.", "values": {"bulk_modulus_GPa": null, "shear_modulus_GPa": null, "young_modulus_GPa": null, "poisson_ratio": null, "elastically_stable": null, "elastic_constants_GPa": null, "density_g_per_cm3": 6.37}, "structure": {"cell": {"a": 14.483, "c": 7.401}, "sites": [["Pb", "8h", 0.0485, 0.2249, 0], ["Pb", "8h", 0.2598, 0.429, 0], ["Ga", "4c", 0, 0.5, 0], ["Ga", "4e", 0, 0, 0.2518], ["Ga", "8h", 0.1839, 0.6658, 0], ["F", "2a", 0, 0, 0], ["F", "2b", 0, 0, 0.5], ["F", "4d", 0, 0.5, 0.25], ["F", "8h", 0.0633, 0.3852, 0], ["F", "8h", 0.12, 0.5471, 0], ["F", "8h", 0.2278, 0.2583, 0], ["F", "16i", 0.0451, 0.8787, 0.2465], ["F", "16i", 0.0974, 0.7078, 0.1729], ["F", "16i", 0.1063, 0.2423, 0.3249]], "relaxed_in": "r²SCAN", "starting_structure": "a calculated one from the Materials Cloud three-dimensional crystals database, as copied in the data set Massive Atomic Diversity"}, "ground_state": {"method": "r²SCAN", "program": "dft", "energy_above_hull_meV_per_atom": 11, "magnetic_order": "none"}, "notes_on_the_results": {"notes": ["A strain of about 1% moves atoms by up to 0.41 Å, too far for the stresses to be taken as linear in it, so there are no reliable elastic constants. The crystal is very soft along that motion, or unstable. Atoms of the site F3, counting that element's sites in the structure's order, move furthest, one of them roughly along [1−10], under the strain ε₃ = −1%, ε₅ = −1.5%, ε₆ = +1.5% (x along a and y in the plane of a and b).", "A linear fit to the stresses all the same gives, in GPa, C₁₁ = 88.9, C₁₂ = 47.0, C₁₃ = 21.8, C₃₃ = 128, C₄₄ = 9.1, C₆₆ = 21.6, C₁₆ = 3.8 (atoms relaxed under strains of about 1%, x along a and y in the plane of a and b). Hill's mean of those gives a bulk modulus of 54.0 GPa and a shear modulus of 18.5 GPa. These numbers may be far off, and don't count as results.", "The remaining notes are on the crystal's structure and ground state.", "The crystal lies 11 meV per atom above another structure of this formula, one built by analogy with a form of BaGaF₅, in space group P2_12_12_1.", "The ground state's band edges weren't searched for again with spin–orbit coupling, so its gap with that may be too wide."]}, "run_times": {"this_property": ["r²SCAN relaxation in a fixed cell for the elastic constants, 4 runs (56 atoms, 24 k-points): from 55 s (6 steps) to 3.4 min (10 steps) on 16 vCPUs (Intel Xeon), summing to 8.1 min."]}}